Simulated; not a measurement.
{"formula": "Ba2Mg7F18", "space_group": "P-1", "property": "elastic stiffness", "method": {"name": "r²SCAN, from the stresses under strains of about 1% with the atoms relaxed, at 0 K", "program": "dft", "known_error": "In our tests of r²SCAN on semiconductors and insulators without moments, the bulk modulus was typically 6% from the measured one (167 crystals), and the shear modulus 4%, mostly too high (57)."}, "notes": ["The constants are the independent ones, in Voigt's notation, with x along a and y in the plane of a and b.", "The first three moduli are a polycrystal's, as Hill's means of Reuss's and Voigt's bounds, and they give the sound speeds and the Debye temperature. The hydrostatic bulk modulus is a single crystal's, in the limit of zero pressure. The minimum conductivity is Cahill's estimate of what vibrations alone would carry in the same solid fully disordered, at high temperature, and isn't the crystal's.", "An elastically stable crystal can still have unstable vibrations.", "The remaining notes are on the crystal's structure and ground state.", "The gap of a halide in r²SCAN is typically 25 to 35% too narrow, by our tests."], "values": {"bulk_modulus_GPa": 78.5, "shear_modulus_GPa": 41.8, "young_modulus_GPa": 107, "poisson_ratio": 0.27, "elastically_stable": true, "elastic_constants_GPa": {"C11": 138, "C12": 54.9, "C13": 53.0, "C22": 138, "C23": 51.2, "C33": 118, "C44": 46.3, "C55": 42.8, "C66": 45.5, "C14": 2.0, "C15": -10.9, "C16": 0.4, "C24": -6.1, "C25": 1.7, "C26": -6.3, "C34": 2.6, "C35": -5.7, "C36": 2.2, "C45": 1.9, "C46": -1.0, "C56": 2.0}, "density_g_per_cm3": 3.98, "hydrostatic_bulk_modulus_GPa": 77.9, "bulk_modulus_bounds_GPa": [77.9, 79.1], "shear_modulus_bounds_GPa": [41.2, 42.5], "universal_anisotropy_index": 0.18, "bulk_over_shear_modulus": 1.88, "young_moduli_along_x_y_z_GPa": [103, 103, 88.5], "linear_compressibilities_along_x_y_z_per_TPa": [3.87, 3.78, 5.18], "longitudinal_sound_speed_km_per_s": 5.81, "transverse_sound_speed_km_per_s": 3.24, "mean_sound_speed_km_per_s": 3.61, "debye_temperature_K": 467, "minimum_lattice_thermal_conductivity_W_per_m_K": 1.3}, "structure": {"cell": {"a": 6.917, "b": 7.177, "c": 7.421, "alpha": 94.48, "beta": 92.65, "gamma": 116.19}, "sites": [["Ba", "2i", 0.3138, 0.6893, 0.1326], ["Mg", "1a", 0, 0, 0], ["Mg", "2i", 0.18, 0.3828, 0.695], ["Mg", "2i", 0.1912, 0.8754, 0.6802], ["Mg", "2i", 0.389, 0.2704, 0.3789], ["F", "2i", 0.0789, 0.2781, 0.9233], ["F", "2i", 0.0955, 0.1312, 0.257], ["F", "2i", 0.1045, 0.6065, 0.7783], ["F", "2i", 0.103, 0.7714, 0.4291], ["F", "2i", 0.2796, 0.0097, 0.9405], ["F", "2i", 0.2901, 0.1734, 0.6183], ["F", "2i", 0.3232, 0.5118, 0.4775], ["F", "2i", 0.4777, 0.5595, 0.8184], ["F", "2i", 0.4933, 0.9213, 0.6805]], "relaxed_in": "r²SCAN", "starting_structure": "a calculated one from the Open Quantum Materials Database"}, "ground_state": {"method": "r²SCAN", "program": "dft", "energy_above_hull_meV_per_atom": 0, "magnetic_order": "none"}, "run_times": {"this_property": ["r²SCAN relaxation in a fixed cell for the elastic constants, 13 runs (27 atoms, 64 k-points): from 14 s (1 step) to 29 s (4 steps) on 16 vCPUs, summing to 5.2 min."]}}